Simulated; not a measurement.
{"formula": "Zr2N2Se", "space_group": "P6_3/mmc", "property": "Seebeck coefficient against doping and temperature", "of": {"carriers": "electrons"}, "method": {"name": "Boltzmann equation at a constant relaxation time, on r²SCAN's bands with spin–orbit coupling", "program": "The DFT code and BoltzTraP2 26.3.1", "known_error": "In our tests on 18 doped crystals with gaps under 1 eV in r²SCAN, it missed 76 measured coefficients by 24 μV/K in the median, and nine in ten by under 100. Our checks add no k-points between the lines that a note describes, so a value can occasionally be off by several times what they show, above all where many bands cross near an edge, as in a supercell."}, "notes": ["Each mass is that of one parabolic band with as many electrons and the same conductivity or Seebeck coefficient. Those are of the electrons alone, and count the undoped crystal's own among them.", "The values without an axis are for grains of all orientations side by side.", "While one sign of carrier conducts, the coefficient depends on how the relaxation time changes with energy, and not on its length. The second set of values has scattering in proportion to the density of states, which in doped crystals missed measurements by more, nearly always falling short, and sometimes had the wrong sign.", "The highest power factor is sought among the dopings of 10¹⁷ to 10²¹ per cm³ that give the coefficient the carriers' own sign, and leave the Fermi level within 0.5 eV of the gap.", "Doping only moves the Fermi level in the static crystal's bands, which is crude at 10²¹ per cm³. Phonon drag and polarons are left out, and whether the crystal can be so doped or so heated isn't calculated."], "caution": "Some of these results are doubtful; see the notes after them.", "values": {"net_doping_per_cm3": [1e+18, 1e+19, 1e+20, 1e+21], "seebeck_coefficient_microvolt_per_K": {"300 K": [-450, -256, -94, -24], "600 K": [-535, -344, -160, -48], "900 K": [-281, -385, -207, -69]}, "seebeck_coefficient_with_scattering_by_density_of_states_microvolt_per_K": {"300 K": [-405, -213, -64, -10], "600 K": [-486, -296, -119, -21], "900 K": [-265, -336, -160, -33]}, "seebeck_coefficient_by_axis_microvolt_per_K": {"a": {"300 K": [-451, -257, -95, -24], "600 K": [-538, -346, -163, -48], "900 K": [-314, -390, -210, -70]}, "c": {"300 K": [-448, -254, -90, -26], "600 K": [-519, -333, -146, -48], "900 K": [-146, -361, -189, -62]}}, "conductivity_over_relaxation_time_1e18_per_ohm_m_s": {"300 K": [0.065, 0.65, 6.3, 53], "600 K": [0.064, 0.63, 6.1, 52], "900 K": [0.14, 0.62, 5.9, 51]}, "conductivity_over_relaxation_time_by_axis_1e18_per_ohm_m_s": {"a": {"300 K": [0.08, 0.8, 7.8, 69], "600 K": [0.079, 0.78, 7.7, 68], "900 K": [0.17, 0.78, 7.5, 67]}, "c": {"300 K": [0.036, 0.36, 3.4, 21], "600 K": [0.034, 0.33, 3.1, 21], "900 K": [0.083, 0.31, 2.8, 20]}}, "undoped_seebeck_coefficient_microvolt_per_K": {"300 K": -131, "600 K": -121, "900 K": -119}, "undoped_seebeck_coefficient_with_scattering_by_density_of_states_microvolt_per_K": {"300 K": 168, "600 K": -54, "900 K": -129}, "undoped_seebeck_coefficient_by_axis_microvolt_per_K": {"a": {"300 K": -368, "600 K": -215, "900 K": -162}, "c": {"300 K": 419, "600 K": 148, "900 K": 35}}, "undoped_conductivity_over_relaxation_time_1e18_per_ohm_m_s": {"300 K": 4.6e-06, "600 K": 0.0077, "900 K": 0.12}, "undoped_conductivity_over_relaxation_time_by_axis_1e18_per_ohm_m_s": {"a": {"300 K": 4.9e-06, "600 K": 0.0085, "900 K": 0.14}, "c": {"300 K": 4.2e-06, "600 K": 0.0059, "900 K": 0.079}}, "undoped_carriers_of_each_sign_per_cm3": {"300 K": 39000000000000.0, "600 K": 7e+16, "900 K": 1.2e+18}, "fermi_level_above_the_conduction_band_bottom_eV": {"300 K": [-0.07, -0.01, 0.1, 0.46], "600 K": [-0.2, -0.07, 0.08, 0.45], "900 K": [-0.3, -0.16, 0.04, 0.44]}, "conductivity_mass_in_electron_masses": {"300 K": [0.43, 0.43, 0.44, 0.53], "600 K": [0.45, 0.45, 0.46, 0.54], "900 K": [0.46, 0.46, 0.47, 0.55]}, "seebeck_mass_in_electron_masses": {"300 K": [0.72, 0.72, 0.72, 0.8], "600 K": [0.72, 0.72, 0.72, 0.8], "900 K": [0.73, 0.73, 0.73, 0.79]}, "highest_power_factor_over_relaxation_time_1e10_W_per_m_K2_s": {"300 K": 5.9, "600 K": 16, "900 K": 29}, "doping_at_that_power_factor_per_cm3": {"300 K": 5e+19, "600 K": 1e+20, "900 K": 3e+20}, "seebeck_coefficient_at_that_power_factor_microvolt_per_K": {"300 K": -133, "600 K": -139, "900 K": -136}, "gap_of_these_bands_eV": 0.65}, "structure": {"cell": {"a": 3.653, "c": 13.259}, "sites": [["Zr", "4f", "1/3", "2/3", 0.0982], ["N", "4f", "1/3", "2/3", 0.5658], ["Se", "2b", 0, 0, 0.25]], "relaxed_in": "r²SCAN", "starting_structure": "a calculated one from the Materials Project"}, "ground_state": {"method": "r²SCAN", "program": "dft", "energy_above_hull_meV_per_atom": 0, "magnetic_order": "none"}, "notes_on_the_results": {"notes": ["The undoped crystal's own electrons and holes change the coefficient by 10 μV/K or more up to 10¹⁹ per cm³ at 900 K, and the second set's often at heavier doping and lower temperature too. Those values hang on the gap, and on giving electrons and holes the same relaxation time. r²SCAN usually makes a gap too narrow. HSE06 gives these bands a gap of 1.13 eV.", "The bands have a gap of 0.65 eV, against a gap of 0.67 eV without spin–orbit coupling.", "The sums count the calculated bands' states within 1.2 eV of the band edges, with BoltzTraP2's limit on the Fermi function's argument (fd._FD_XMAX) set to 60. For the second set, our script finds the mean squared velocity at each energy in bins of 0.005 meV, on up to eight randomly shifted k-meshes.", "BoltzTraP2 interpolated the bands from 146 k-points that symmetry leaves distinct, and misses further points near the edges by about 1 meV. The crystal's lattice planes lie up to 13.3 Å apart, so each k-point near a band edge was put on a line of 12 across the zone, at right angles to those planes. As a check, the sums were repeated with lines of half as many, and with a Fourier series that is smoother from one line to the next, each time with other random shifts. That changes the given tables of Seebeck coefficients and conductivities by 2% or less, with a coefficient's size taken as at least 86 μV/K and at most 500.", "The undoped values hang on the gap, and the coefficient above all on the assumption that electrons and holes have the same relaxation time. At 300 K the two sets disagree even in its sign, so the bands alone don't settle it. At 300 and 600 K they hold only for a perfect crystal, since a real one's defects can outnumber so few carriers.", "The remaining notes are on the crystal's structure and ground state.", "Learned potentials relaxed some other structures of this formula and put them higher, and DFT didn't calculate them, so one may still be lower.", "At its size, the gap in r²SCAN is typically 20 to 40% too narrow, by our tests, and can be under half the real one."]}, "run_times": {"this_property": ["r²SCAN+SOC single point with band energies, 3 runs (10 atoms, 192 k-points): from 10 s (bands at 28 k-points) to 12 s (bands at 77 k-points) on 16 vCPUs (AMD EPYC), summing to 32 s.", "r²SCAN+SOC single point with band energies (10 atoms, 192 k-points, bands at 70 k-points): 62 s on 4 vCPUs (Intel Xeon).", "BoltzTraP2, band interpolation and Boltzmann transport, 3 runs (10 atoms, 9 bands): from 20 s (110 irreducible k-points) to 23 s (146 irreducible k-points) on 4 vCPUs (AMD EPYC), summing to 63 s.", "Together these used 17 vCPU-minutes."]}}